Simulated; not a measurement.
{"formula": "SiC", "space_group": "P6_3mc", "property": "point defect", "of": {"defect": "interstitial Fe"}, "method": {"name": "r²SCAN supercell at one k-point, searched from several starting structures in PBEsol, corrected for its size, and set against HSE06's band edges, with the energies of the states that are stable or nearly so from a larger supercell of 184 atoms", "program": "VASP 6.6.1, with our DFT code for the band edges and the permittivity, and pydefect 0.10.1 for the correction", "known_error": "Twenty-nine levels of Ti to Cu, nearly all in tetrahedral semiconductors, were 0.2 eV from measured ones on average, but both in gaps of over 3.5 eV were 0.8 too high; formation energies were 0.5 eV off for Schottky and Frenkel pairs, nearly all in halides, and a like calculation of neutral oxygen vacancies was 0.8 eV off; those tests had no larger supercell."}, "notes": ["Charges from +4 to −2 were calculated, in a supercell of 96 atoms whose images lie 10.1 Å apart. There, at one mean-value k-point, away from Γ, VASP relaxed 46 defect structures with PBEsol, and then, with r²SCAN, the best at each charge that the defect held. A relaxation stops, often at its first step in the second functional, once it is predicted to gain under 4 meV more in the first or 8 meV in the second, and that gain is counted. One that runs out of steps may have up to 50 meV left. The size correction (after Kumagai and Oba) uses a static permittivity of 9.8 to 10.4 by axis.", "Only its likeliest places were calculated, so a lower one may have been missed. Only the nearest neighbours are listed, so longer bonds may be left out. HSE06 often makes so wide a gap too narrow, by a few tenths of an eV or, in the widest, by over 2 eV, so levels may lie further from one edge or both than is given, and one just inside the true gap may be missed. The edges' error also passes into the formation energies of charged states, and of those with a shallow or localised carrier.", "The remaining notes are on the crystal's structure and ground state.", "A crystal with this formula and space group has been made, but this one began from another, predicted structure, and needn't have the same arrangement of atoms.", "The gap in r²SCAN is typically 20 to 30% too narrow, by our tests."], "caution": "Some of these results are doubtful; see the notes after them.", "values": {"host_band_gap_eV": 3.14, "stable_charges": [2, 1, 0, -1, -2], "transition_levels": [{"charges": "+2/+1", "above_valence_band_eV": 1.32, "below_conduction_band_eV": 1.82}, {"charges": "+1/0", "above_valence_band_eV": 1.69, "below_conduction_band_eV": 1.45}, {"charges": "0/-1", "above_valence_band_eV": 2.45, "below_conduction_band_eV": 0.69}, {"charges": "-1/-2", "above_valence_band_eV": 2.76, "below_conduction_band_eV": 0.39}], "formation_energy_with_fermi_level_at_valence_band_top_eV": {"+2": 2.66, "+1": 3.98, "0": 5.68, "-1": 8.13, "-2": 10.88}, "formation_energy_with_fermi_level_in_mid_gap_eV": 5.56, "growth_for_these_energies": {"favours_the_defect": "most", "chemical_potentials_from_elements_at_0_K_eV": {"Fe": -0.09}, "in_equilibrium_with": ["elemental C", "solid Fe₃Si from our own calculations"]}, "unpaired_electrons": {"+2": 0, "+1": null, "0": 2, "-1": 1, "-2": 0}, "capture_of_a_carrier": {"charge_before": 0, "captures": "hole", "zero_phonon_line_eV": 1.69, "relaxation_energy_eV": 0.45, "mean_phonon_energy_meV": null, "huang_rhys_factor": null, "classical_barrier_to_nonradiative_capture_eV": null, "emission_peak_if_radiative_eV": 1.24, "emission_width_at_300_K_eV": 0.46}}, "structure": {"cell": {"a": 3.078, "c": 10.076}, "sites": [["Si", "2a", 0, 0, 0], ["Si", "2b", "1/3", "2/3", 0.2501], ["C", "2a", 0, 0, 0.1874], ["C", "2b", "1/3", "2/3", 0.4381]], "relaxed_in": "r²SCAN", "starting_structure": "a calculated one from the Alexandria database"}, "ground_state": {"method": "r²SCAN", "program": "our DFT code", "energy_above_hull_meV_per_atom": 0, "magnetic_order": "none"}, "notes_on_the_results": {"notes": ["Aligned by the mean electrostatic potential, HSE06's valence-band top lies 0.49 eV below r²SCAN's, and its conduction-band bottom 0.04 eV above r²SCAN's, whose gap is 2.61 eV with the supercell's settings. Unless it is said below, a deep level stays put while those edges move, so its depth changes by that edge's shift.", "With r²SCAN, VASP also relaxed the states that are stable or nearly so in a larger supercell, of 184 atoms whose images lie 13.0 Å apart, and corrected them likewise. That changed their energies by −0.06 eV at +2, −0.01 eV at +1, +0.02 eV at 0, −0.01 eV at −1 and −0.09 eV at −2. The results include those changes, while the structures, the relaxation that follows a capture and any other state's energy are the first cell's. Counting from the valence-band top, the first cell alone gave (+2/+1) at 1.27 eV; (+1/0) at 1.65 eV; (0/−1) at 2.49 eV; (−1/−2) at 2.83 eV.", "At a charge of +2, it has 3 Si at 2.10 Å and 6 C at 2.13 to 2.18 Å. At a charge of +1, with three unpaired electrons and 89% of the atoms' spin on one Fe, it has 6 C at 2.07 to 2.40 Å and 6 Si at 2.16 to 2.45 Å. At a charge of 0, with two unpaired electrons and 83% of the atoms' spin on one Fe, it has 4 C at 1.85 to 2.06 Å and 3 Si at 2.21 to 2.24 Å. At a charge of −1, with one unpaired electron and 82% of the atoms' spin on one Fe, it has 4 C at 1.94 to 2.06 Å and 6 Si at 2.19 to 2.28 Å. At a charge of −2, it has 4 C at 2.02 Å and 6 Si at 2.20 Å.", "From its element at 0 K, whatever else that would form, it costs 0.09 eV less.", "At a charge of 0 the defect can capture a hole from the valence-band top, which frees 1.69 eV. The atoms then rearrange, by 15.9 amu^½ Å in mass-weighted distance, and give 0.45 eV to phonons, so the emission peaks at 1.24 eV. Of that relaxation, 0.10 eV is the correction for the cell's size, mostly for the ions' polarisation beyond it. The motion and its forces are only those within the cell. An atom moves by 1.5 Å or more, so that distance is too long if a like site lies nearer. By the forces that set off that motion, the phonons' mean energy is 75 meV, and so the Huang–Rhys factor is 6.0. That makes the band 0.43 eV wide at half its height in the cold, and 0.46 eV at 300 K. The two states' parabolas cross 0.85 eV up, which is the classical barrier to capture without light. Any error in HSE06's gap passes into these energies. One pair of parabolas doesn't describe so long a move, so the phonons' energy, the Huang–Rhys factor and the barrier can't be trusted. This isn't the light of a transition within Fe's own d or f shells, which wasn't calculated. In our tests in GaN, this method's emission peaks were 0.15 to 0.9 eV too low.", "Where Fe has a partly filled d or f shell, its levels are less sure, since r²SCAN misplaces such a shell. The spin isn't settled, since in the first supercell, with one unpaired electron the charge of +1 lies only about 0.15 eV higher than with three.", "With the Fermi level at the valence-band top, the formation energy is 4.74 eV at a charge of +4 and 3.68 eV at +3. By these runs those charges are never stable, and in a larger cell the defect may not keep them.", "The functionals r²SCAN, HSE06 and DD-RSH-CAM agree that this defect can turn positive (a donor level) or negative (an acceptor level), but not on its charges: in r²SCAN and HSE06 it is stable at a charge of +2, +1, 0, −1 and −2; in DD-RSH-CAM at +2, +1 and −1. A level counts here however deep it is, and needn't dope the crystal. Further charges may be stable in DD-RSH-CAM. Of the levels that can be compared, (+2/+1) differs most: r²SCAN, HSE06 and DD-RSH-CAM put it 42%, 30% and 10% of the way up their gaps, and differ by 32% of the gap. These results aren't independent: each hybrid starts from r²SCAN's structures and spins and tries no other charge, and r²SCAN takes HSE06's band edges.", "Across a series of dopants between the atoms in this crystal, r²SCAN, HSE06 and DD-RSH-CAM mostly agree on the trend of the levels that all three give as values. Among 19 dopants, 210 pairs of those levels have the same charges and lie at least 5% of the gap apart in some functional, and all three put 181 of these pairs in the same order. That leaves out any level that one of them doesn't settle, on which they may agree less. On whether a dopant can turn positive, negative, both or neither anywhere in the gap, they agree for 19 of the 19 whose stable charges all three give."]}, "run_times": {"this_property": ["Our DFT code, r²SCAN single point (8 atoms, 192 k-points): 10 s on 4 vCPUs (Intel Xeon).", "Our DFT code, HSE06 single point with band energies (8 atoms, 192 k-points, bands at 2 k-points): 10 s on 16 vCPUs (Intel Xeon).", "Our DFT code, r²SCAN single point with band energies (8 atoms, 300 k-points, bands at 4 k-points): 7 s on 4 vCPUs (Intel Xeon).", "Our DFT code, r²SCAN DFPT Γ-point phonons, permittivity and Born charges with their ground state (8 atoms, 192 k-points, further k-points of its own for the field's response): 13 s on 16 vCPUs (Intel Xeon).", "pydefect, finite-size charge corrections, 54 runs: 1 to 3 s each on 4 vCPUs, summing to 2.1 min.", "Its runs, timed or not, include those on the perfect crystal, and any on an element, but not those behind its hull of competing phases."]}}